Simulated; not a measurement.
{"formula": "Mg6Ag2Zn", "space_group": "Immm", "property": "electric field gradients and quadrupole couplings", "method": {"name": "r²SCAN", "program": "dft", "known_error": "In our tests on 74 crystals, 83 quadrupole couplings of various elements lay typically 10% from the measured ones, and within 25% four times in five, though small ones can be far off."}, "notes": ["The gradients are for atoms at rest. Vzz is the tensor's principal value of largest size. A coupling is the size of eQVzz/h, for the isotope's tabulated quadrupole moment Q (Stone, IAEA, INDC(NDS)-0833, 2021). A site's number counts its element's sites in the structure's order."], "caution": "Some of these results are doubtful; see the notes after them.", "values": {"sites": {"Mg1": {"Vzz_1e21_V_per_m2": -0.66, "asymmetry": 0.52, "isotope": "25Mg", "quadrupole_coupling_size_MHz": 3.18, "highest_NQR_line_MHz": 0.91}, "Mg2": {"Vzz_1e21_V_per_m2": 1.23, "asymmetry": 0.32, "isotope": "25Mg", "quadrupole_coupling_size_MHz": 5.91, "highest_NQR_line_MHz": 1.74}, "Mg3": {"Vzz_1e21_V_per_m2": -1.48, "asymmetry": 0.01, "isotope": "25Mg", "quadrupole_coupling_size_MHz": 7.11, "highest_NQR_line_MHz": 2.13}, "Ag1": {"Vzz_1e21_V_per_m2": 6.96, "asymmetry": 0.21}, "Ag2": {"Vzz_1e21_V_per_m2": -1.01, "asymmetry": 0.16}, "Zn1": {"Vzz_1e21_V_per_m2": -3.63, "asymmetry": 0.85, "Vzz_axis": "along a (towards a neighbouring Ag)", "isotope": "67Zn", "quadrupole_coupling_size_MHz": 10.7, "highest_NQR_line_MHz": 2.91}, "Zn2": {"Vzz_1e21_V_per_m2": 2.78, "asymmetry": 0.78, "Vzz_axis": "along a", "isotope": "67Zn", "quadrupole_coupling_size_MHz": 8.21, "highest_NQR_line_MHz": 2.25}}}, "structure": {"cell": {"a": 8.454, "b": 9.068, "c": 9.471}, "sites": [["Mg", "8l", 0, 0.218, 0.1653], ["Mg", "8m", 0.3124, 0, 0.253], ["Mg", "8n", 0.3172, 0.2814, 0], ["Ag", "4e", 0.1682, 0, 0], ["Ag", "4i", 0, 0, 0.3555], ["Zn", "2b", 0, 0.5, 0.5], ["Zn", "2d", 0.5, 0, 0.5]], "relaxed_in": "r²SCAN", "starting_structure": "a guess, made by putting other elements into a known structure and scaling its cell"}, "ground_state": {"method": "r²SCAN", "program": "dft", "energy_above_hull_meV_per_atom": 54, "magnetic_order": "none"}, "notes_on_the_results": {"notes": ["At Zn2, a coarser mesh of k-points changes the gradient by 6%.", "At Mg1, Mg2, Mg3, Ag1 and Ag2, a coarser mesh of k-points may change the gradient by up to a quarter, or by 0.04 × 10²¹ V/m² where it is small.", "Where the asymmetry is near 1, Vzz's sign and axis say little."]}, "run_times": {"this_property": ["r²SCAN single point with electric field gradients, 2 runs (18 atoms): 23 s (8×8×8 k-mesh) and 24 s (256 k-points) on 16 vCPUs (Intel Xeon)."]}}